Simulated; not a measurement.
{"formula": "MgCr2O2(PO4)2", "space_group": "P1", "property": "refractive index and optical absorption", "method": {"name": "r²SCAN+U by independent particles, moved to HSE06's gap, without excitons, local fields, phonons or spin–orbit coupling", "program": "dft", "known_error": "We have no test on magnets, and in our tests on 54 other crystals with direct gaps over 1.2 eV, it missed the refractive index measured below the gap by 3% on average."}, "notes": ["HSE06 can hold up moments and open a false gap in a compound that is really a metal, as many with one d electron or a mixed valence are.", "The onsets share the error of HSE06's gap. In our tests on 44 magnetic insulators of 3d metals, HSE06 missed the measured gap, mostly an edge of absorption, by 0.7 eV on average, and was usually too wide.", "Coordinates of k are in the reciprocal axes of the conventional cell.", "The remaining notes are on the crystal's structure and ground state.", "r²SCAN+U can choose the wrong magnetic order, or give one to a crystal that really has none."], "caution": "Some of these results are doubtful; see the notes after them.", "structure": {"cell": {"a": 5.179, "b": 5.268, "c": 6.836, "alpha": 106.98, "beta": 107.24, "gamma": 98.04}, "sites": [["Mg", "1a", 0, 0, 0], ["Cr", "1a", 0.7344, 0.3684, 0.7743], ["Cr", "1a", 0.7445, 0.3886, 0.2851], ["P", "1a", 0.0751, 0.0111, 0.5338], ["P", "1a", 0.4181, 0.7342, 0.0273], ["O", "1a", 0.0489, 0.7051, 0.4302], ["O", "1a", 0.1089, 0.6311, 0.8767], ["O", "1a", 0.3738, 0.1477, 0.6898], ["O", "1a", 0.428, 0.0412, 0.1315], ["O", "1a", 0.4813, 0.5864, 0.19], ["O", "1a", 0.6257, 0.7098, 0.9039], ["O", "1a", 0.6776, 0.412, 0.5212], ["O", "1a", 0.8348, 0.3153, 0.0406], ["O", "1a", 0.893, 0.0534, 0.6812], ["O", "1a", 0.9875, 0.1292, 0.3478]], "relaxed_in": "r²SCAN+U (U = 1 eV on Cr)", "starting_structure": "a calculated one from the Materials Project"}, "values": {"refractive_index_at_long_wavelengths": 2.63, "electronic_permittivity": 7.93, "refractive_index_at_589_nm": 1.85, "refractive_index_at_589_nm_by_polarisation": {"at 12° from c": 1.49, "at 16° from b": 2.01, "at 39° from a": 2.04}, "birefringence_at_long_wavelengths": 2.171, "birefringence_at_589_nm": 0.555, "abbe_number": null, "onset_of_direct_absorption_at_1_per_μm_eV": 1.37, "onset_above_band_gap_eV": 0.01, "onset_of_direct_absorption_at_10_per_μm_eV": 1.39, "direct_absorption_at_589_nm_per_μm": 9.9, "efficiency_of_an_ideal_solar_cell_0.5_μm_thick_by_direct_absorption_percent": 33.3}, "ground_state": {"method": "r²SCAN+U", "program": "dft", "energy_above_hull_meV_per_atom": 36, "magnetic_order": "ferromagnetic"}, "notes_on_the_results": {"notes": ["Every transition is moved up by 1.08 eV, which makes the least direct gap 1.37 eV, as in HSE06. That is also its band gap, to within 0.02 eV.", "The transition across r²SCAN+U's least direct gap, at the zone-boundary point k = (0.5, 0.5, −0.5), is weak: its Kane energy 2|p|²/m is 0.84 eV, as a mean over polarisations. No transition at that point up to 3.0 eV higher has a mean Kane energy of 1 eV. But absorption is strong just above that gap, so the transition across the least direct gap doesn't describe the edge.", "Some polarisation reaches 1 per μm at 1.37 eV, and at 2.11 eV all of them do, a spread of 0.74 eV. The first polarisation lies at 5° from c and the last at 17° from b, 87° apart.", "Up to 8 eV, the mean ε₂, smoothed by 0.1 eV, has peaks of 24 at 1.5 eV, 7.8 at 2.5 eV and 3.5 at 5.6 eV.", "Light of 589 nm lies above the direct gap, so the index there is the real part of a complex one, which we haven't tested and which can change fast with the wavelength. The mean index rises by 0.7090 from 656 to 486 nm, for an Abbe number of 1.2, which doesn't count, since the crystal absorbs at or near those wavelengths.", "The mean indices, the absorption, its onsets and the efficiency are from n and k averaged over the three principal polarisations, whose permittivities are the eigenvalues of the complex tensor. The electronic permittivity is the mean of those eigenvalues in the static limit, and so needn't be the mean index squared. At 589 nm the three polarisations have indices of 1.52, 2.01 and 2.02, and coefficients 4πk/λ of 27, 1.0 and 2.1 per μm. The principal polarisations aren't all linear here, so their indices differ from those of linear ones, which give the birefringence. The onsets that are given for single polarisations are for linear ones, which needn't be these. Where the polarisations differ much, a real film or powder can be far from their mean, depending on its grains' size and orientation.", "Sunlight (AM1.5G) offers 34.3 mA/cm² above the band gap of 1.36 eV, of which a film 500 nm thick on a mirror, with no reflection at its front, absorbs 34.0. With only the radiative loss of a perfect absorber with that gap, a film's efficiency would be 33.3%. That is as uncertain as the absorption near the edge.", "The shift exceeds the gap that it corrects, so the strength of the absorption near the edge is uncertain. Where that absorption is strong, the index is uncertain too, even at long wavelengths. In a magnet one shift for all transitions is crude, and those within an ion's own shell, which colour many such crystals, are missing.", "The remaining notes are on the crystal's structure and ground state.", "The crystal's relaxation moved far from the starting structure.", "Learned potentials relaxed some other structures of this formula and put them higher, and DFT didn't calculate them, so one may still be lower.", "In our tests on oxides of tetravalent or pentavalent Cr, so narrow a gap in r²SCAN with a U was typically a quarter of HSE06's. So it may be several times too narrow, though the only one that we could set against measurement was too wide."]}, "run_times": {"this_property": ["HSE06 single point with band energies (15 atoms, 45 k-points, bands at 15 k-points, spin-polarised): 60 s on 16 vCPUs (AMD EPYC).", "r²SCAN+U single point with independent-particle optics (15 atoms, 245 k-points, 106 bands, k·p interpolation between the k-points, spin-polarised): 95 s on 16 vCPUs (AMD EPYC).", "r²SCAN+U single point with independent-particle optics (15 atoms, 245 k-points, 1 k-point for the optics, 28 empty bands, spin-polarised): 73 s on 16 vCPUs (AMD EPYC).", "Together these used 61 vCPU-minutes."]}}